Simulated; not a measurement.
{"formula": "CaCrSi2O6", "space_group": "C2/c", "property": "effective masses", "method": {"name": "r²SCAN+U without spin–orbit coupling or phonons, as the bare bands' conductivity masses, averaged over each edge's carriers at 300 K", "program": "The DFT code and BoltzTraP2 26.3.1"}, "notes": ["A carrier's mass is the harmonic mean over directions.", "The distance to the next band is the least at one k-point, among the states within 0.1 eV of the edge.", "The moments are held in their order, which a real crystal may have lost at 300 K. Another order, even of nearly the same energy, can halve or double a heavy mass.", "Values are capped at 50 mₑ. A heavier mass is only rough, and the interpolation's noise can make it far too light.", "These masses can depend strongly on the U, and with the same U two codes differed by a quarter in one of our tests. Real carriers in such a crystal may hop as small polarons, which are left out.", "The remaining notes are on the crystal's structure and ground state.", "In our tests on oxides, the gap in r²SCAN with a U missed measured ones by 0.5 eV on average, and was about as often too wide as too narrow.", "r²SCAN+U can choose the wrong magnetic order, or give one to a crystal that really has none."], "caution": "Some of these results are doubtful; see the notes after them.", "structure": {"cell": {"a": 9.955, "b": 9.253, "c": 5.216, "beta": 106.08}, "sites": [["Ca", "4e", 0, 0.1978, 0.25], ["Cr", "4e", 0, 0.5946, 0.25], ["Si", "8f", 0.2145, 0.0925, 0.7749], ["O", "8f", 0.1171, 0.4044, 0.137], ["O", "8f", 0.1386, 0.2408, 0.6736], ["O", "8f", 0.1548, 0.0217, 0.0164]], "relaxed_in": "r²SCAN+U (U = 1 eV on Cr)", "starting_structure": "a calculated one from the Materials Project"}, "values": {"electron_mass_mₑ": 4.7, "electron_masses_by_direction_mₑ": {"at 3° from the normal to the bc plane": 2.7, "along b": 7.1, "at 3° from c": 7.9}, "electron_density_of_states_mass_mₑ": 4.8, "effective_density_of_conduction_states_at_300_K_per_cm3": 2.6e+20, "distance_to_the_next_conduction_band_of_its_spin_eV": 0.12, "hole_mass_mₑ": "over 50", "hole_masses_by_direction_mₑ": {"along b": "over 50", "at 13° from the normal to the bc plane": "over 50", "at 13° from c": "over 50"}, "hole_density_of_states_mass_mₑ": 28, "effective_density_of_valence_states_at_300_K_per_cm3": 3.8e+21, "distance_to_the_next_valence_band_of_its_spin_eV": 0.0}, "ground_state": {"method": "r²SCAN+U", "program": "dft", "energy_above_hull_meV_per_atom": 77, "magnetic_order": "antiferromagnetic"}, "notes_on_the_results": {"notes": ["Holes: 65 mₑ along b, 96 at 13° from the normal to the bc plane and 1100 at 13° from c, with a harmonic mean of 110. Their density-of-states mass, with all bands and valleys, is 28.3 mₑ. At the edge's own wavevector, the next band of its spin lies 0.02 eV lower. Among the states within 0.1 eV of the edge, that vertical distance falls to zero.", "The gap of these bands, 1.63 eV, is well under HSE06's, 3.09, but HSE06 can overstate the gaps of such compounds, so either may be the nearer.", "The magnetic cell is twice as large as the crystal's primitive cell. That folds the bands, so the next band can be the same one, brought from another wavevector.", "The remaining notes are on the crystal's structure and ground state.", "The lowest calculated mixture of competing phases rests on the fitted energy of Cr, with which that metal's compounds are usually off by 0.1 eV for each of its atoms, and seldom by over 0.3. Alloys and other metal-rich compounds of Cr are left out in r²SCAN+U, and one of them might lower the mixture."], "on_the_method": {"known_error": "We have no test on magnets or on bands as narrow as its electrons' and holes', whose masses depend strongly on the functional and the U, and whose real carriers often hop as small polarons."}}, "run_times": {"this_property": ["r²SCAN+U single point with band energies, 5 runs (40 atoms, 84 k-points, spin-polarised): from 46 s (bands at 44 k-points) to 3.5 min (bands at 320 k-points) on 16 vCPUs (AMD EPYC), summing to 12 min.", "BoltzTraP2, band interpolation and Boltzmann transport (40 atoms, 8 bands, 360 irreducible k-points): 5 s on 4 vCPUs (AMD EPYC).", "Together these used 3.3 vCPU-hours."]}}